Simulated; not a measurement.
{"formula": "La5CuTi2O7S5", "space_group": "Pnma", "property": "orbital make-up of the electronic states", "method": {"name": "r²SCAN, with Löwdin's projections of the states", "program": "our DFT code", "known_error": "In our tests on 61 crystals, our DFT code and VASP agreed within 0.05 eV on a centre and 1 point on a share nine times in ten, but another choice of orbitals often changes a share by 10 to 60% of itself, and typically moves a centre by 0.1 eV, or by 0.3 for an early metal's d and 0.7 for a metal's p."}, "notes": ["Our DFT code projects the states on free atoms' orbitals, made orthogonal by Löwdin's method, and our own script averages over energy, so counts and shares are approximate.", "A shell's centre is the mean energy of the middle 80% of its filled states, over all its element's atoms, and its marks are the means around their 10% and 90% points. Its count includes its share of the bonds, so a formally empty shell has one too.", "What a shell has below the lowest energy that is counted, as in the 2s bands of N, O and F, is left out, so its count can be short.", "Energies are from the valence-band top, and states are counted down to −12 eV. A shell may have gaps between its marks, so its centre is a mean and needn't be a level. Weight in a distant band can pull a mark far out, and the centre too.", "The shares of the highest filled and the lowest empty state are means over any states that are degenerate with them. Those within 0.3 eV can differ, since a flatter band nearby can outweigh that state.", "The rest of the states lies in shells that aren't named, such as most elements' outer s, or in no orbital, as between the atoms. Most metals' empty p shells aren't projected on, so their neighbours' counts and shares take in part of that weight.", "The d shell of La is wide enough to take in part of the neighbours' states, so its weight in the filled states can be too high.", "The f shell of La is empty in the free atom, so its count is mixed in from other states, and its weight in the filled states depends much on the projection.", "The remaining notes are on the crystal's structure and ground state.", "r²SCAN puts Cu's and Ag's filled d levels too high, so such a compound's gap is typically 0.8 to 1.5 eV too narrow, and can close."], "structure": {"cell": {"a": 19.443, "b": 3.956, "c": 18.247}, "sites": [["La", "4c", 0.0124, 0.25, 0.1222], ["La", "4c", 0.1063, 0.25, 0.4999], ["La", "4c", 0.1953, 0.25, 0.2109], ["La", "4c", 0.318, 0.25, 0.4692], ["La", "4c", 0.4595, 0.25, 0.8029], ["Cu", "4c", 0.3578, 0.25, 0.1452], ["Ti", "4c", 0.1226, 0.25, 0.8267], ["Ti", "4c", 0.3032, 0.25, 0.8852], ["O", "4c", 0.0292, 0.25, 0.8067], ["O", "4c", 0.0737, 0.25, 0.2452], ["O", "4c", 0.2001, 0.25, 0.4021], ["O", "4c", 0.2051, 0.25, 0.8909], ["O", "4c", 0.325, 0.25, 0.7898], ["O", "4c", 0.3798, 0.25, 0.3422], ["O", "4c", 0.3938, 0.25, 0.9224], ["S", "4c", 0.0684, 0.25, 0.9671], ["S", "4c", 0.1722, 0.25, 0.7081], ["S", "4c", 0.2806, 0.25, 0.0457], ["S", "4c", 0.3699, 0.25, 0.6188], ["S", "4c", 0.4684, 0.25, 0.0944]], "relaxed_in": "r²SCAN", "starting_structure": "a measured one from the Crystallography Open Database"}, "values": {"filled_shells": {"La 5d": {"electrons_per_atom": 1.4, "centre_eV": -3.51, "lower_mark_eV": -7.4, "upper_mark_eV": -1.4}, "La 4f": {"electrons_per_atom": 0.2, "centre_eV": -2.53, "lower_mark_eV": -4.7, "upper_mark_eV": -0.9}, "Cu 3d": {"electrons_per_atom": 9.7, "centre_eV": -1.43, "lower_mark_eV": -3.1, "upper_mark_eV": -0.3}, "Ti 3d": {"electrons_per_atom": 2.0, "centre_eV": -4.54, "lower_mark_eV": -5.5, "upper_mark_eV": -2.2}, "O 2p": {"electrons_per_atom": 4.8, "centre_eV": -3.89, "lower_mark_eV": -5.3, "upper_mark_eV": -2.3}, "S 3p": {"electrons_per_atom": 4.7, "centre_eV": -2.28, "lower_mark_eV": -4.0, "upper_mark_eV": -0.8}}, "shares_within_0.3_eV_of_the_valence_band_top_percent": {"Cu 3d": 46, "S 3p": 38, "Ti 3d": 5, "O 2p": 3, "La 5d": 3, "La 4f": 1, "the rest": 3}, "shares_within_0.3_eV_of_the_conduction_band_bottom_percent": {"Ti 3d": 80, "O 2p": 6, "La 5d": 4, "S 3p": 4, "La 4f": 2, "Cu 3d": 1, "the rest": 3}, "shares_of_the_highest_filled_state_percent": {"S 3p": 45, "Cu 3d": 41, "Ti 3d": 9, "La 4f": 2, "La 5d": 1, "O 2p": 1, "the rest": 1}, "shares_of_the_lowest_empty_state_percent": {"Ti 3d": 85, "O 2p": 7, "La 5d": 6, "La 4f": 2}}, "ground_state": {"method": "r²SCAN", "program": "our DFT code", "energy_above_hull_meV_per_atom": 0, "magnetic_order": "none"}, "run_times": {"this_property": ["Our DFT code, r²SCAN single point with density of states (80 atoms, 63 k-points, 126-point k-mesh for the density of states): 9.9 min on 16 vCPUs (AMD EPYC)."]}}